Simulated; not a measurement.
{"formula": "Sc2ZrPd5", "space_group": "Pbam", "property": "orbital make-up of the electronic states", "method": {"name": "r²SCAN, with Löwdin's projections of the states", "program": "our DFT code", "known_error": "In our tests on 61 crystals, our DFT code and VASP agreed within 0.05 eV on a centre and 1 point on a share nine times in ten, but another choice of orbitals often changes a share by 10 to 60% of itself, and typically moves a centre by 0.1 eV, or by 0.3 for an early metal's d and 0.7 for a metal's p."}, "notes": ["Our DFT code projects the states on free atoms' orbitals, made orthogonal by Löwdin's method, and our own script averages over energy, so counts and shares are approximate.", "A shell's centre is the mean energy of the middle 80% of its filled states, over all its element's atoms, and its marks are the means around their 10% and 90% points. Its count includes its share of the bonds, so a formally empty shell has one too.", "Energies are from the Fermi level, and states are counted down to −12 eV, or −17 for Sc 3d and Zr 4d. A shell may have gaps between its marks, so its centre is a mean and needn't be a level. Weight in a distant band can pull a mark far out, and the centre too.", "Densities of states are of both spins, and are converged to about 5%, except beside narrow peaks and in dips. Those at the Fermi level are averaged over about 0.1 eV, so beside a steep edge they take in its tail.", "The rest of the states lies in shells that aren't named, such as most elements' outer s, or in no orbital, as between the atoms. Most metals' empty p shells aren't projected on, so their neighbours' counts and shares take in part of that weight.", "The d shell of Sc is wide enough to take in part of the neighbours' states, so its weight in the filled states and at the Fermi level can be too high."], "values": {"filled_shells": {"Sc 3d": {"electrons_per_atom": 1.7, "centre_eV": -2.63, "lower_mark_eV": -4.8, "upper_mark_eV": -0.3}, "Zr 4d": {"electrons_per_atom": 2.9, "centre_eV": -2.81, "lower_mark_eV": -5.0, "upper_mark_eV": -0.3}, "Pd 4d": {"electrons_per_atom": 9.3, "centre_eV": -3.52, "lower_mark_eV": -4.8, "upper_mark_eV": -2.0}}, "states_at_the_fermi_level_per_eV_per_atom": 0.54, "mean_states_per_eV_per_atom_in_ranges_from_the_fermi_level": {"−1.5 to 0 eV": 0.45, "−0.3 to 0 eV": 0.54, "0 to 0.3 eV": 0.53, "0 to 1.5 eV": 0.75}, "shares_at_the_fermi_level_percent": {"Sc 3d": 27, "Zr 4d": 24, "Pd 4d": 19, "the rest": 30}, "states_at_the_fermi_level_per_eV_per_atom_of_its_element": {"Sc 3d": 0.59, "Zr 4d": 1.02, "Pd 4d": 0.16}}, "structure": {"cell": {"a": 5.622, "b": 10.374, "c": 4.706}, "sites": [["Sc", "4g", 0.142, 0.3527, 0], ["Zr", "2b", 0, 0, 0.5], ["Pd", "2d", 0, 0.5, 0.5], ["Pd", "4g", 0.1708, 0.0971, 0], ["Pd", "4h", 0.1854, 0.7498, 0.5]], "relaxed_in": "r²SCAN", "starting_structure": "a calculated one from the Alexandria database"}, "ground_state": {"method": "r²SCAN", "program": "our DFT code", "energy_above_hull_meV_per_atom": 48, "magnetic_order": "none"}, "notes_on_the_results": {"notes": ["Within 1.5 eV of the Fermi level the density of states, per eV and atom and averaged over about 0.1 eV, is highest (1.06) at +1.25 eV. Within 1.5 eV of the Fermi level it is lowest (0.34) at −0.90 eV."]}, "run_times": {"this_property": ["Our DFT code, r²SCAN single point with density of states (16 atoms, 224 k-points, 1,176-point k-mesh for the density of states): 1.7 min on 16 vCPUs (Intel Xeon)."]}}